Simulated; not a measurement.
{"formula": "W4Cr9", "space_group": "R-3m", "property": "magnetocrystalline anisotropy and orbital moments", "method": {"name": "r²SCAN with spin–orbit coupling, in the projected form, by second variation, summed by tetrahedra", "program": "dft", "known_error": "On 20 ferromagnetic metals in our tests, given their measured structures and orders, it had the measured easy direction for 16 and the anisotropy constant within a factor of two for 10, but another order can reverse its sign. r²SCAN has no unique form for spins that can tilt. On 60 random magnets with small cells, in the DFT code but with smearing, older PAW data and coarser k-meshes, the spin–orbit part in its multicollinear form, which we trust less, differed from the projected form's by a median of 21%, and had the other sign for 6. In the projected form, second variation came within 10% of self-consistent runs for 56 of the 58 of those that had both."}, "notes": ["In the calculated order, spins are opposed in all of the Cr2–Cr2 pairs at 2.32 Å. An element's sites are numbered as they come in the structure. The real crystal's pattern can be another.", "With so heavy an element, second variation can be a third off a self-consistent result.", "The anisotropy is for 0 K, and includes the dipolar energy. We haven't tested the orbital moments against measurements.", "The remaining notes are on the crystal's structure and ground state.", "r²SCAN puts the magnetic metals Cr, Fe and Co too low in energy beside many of their compounds, so one that has been made can seem unstable, most of all where that element is among its competing phases.", "r²SCAN can give a metal moments that are too large, or that the real one lacks, and can choose the wrong order."], "structure": {"cell": {"a": 4.733, "c": 26.164}, "sites": [["W", "6c", 0, 0, 0.1671], ["W", "6c", 0, 0, 0.3494], ["Cr", "3a", 0, 0, 0], ["Cr", "6c", 0, 0, 0.4558], ["Cr", "18h", 0.1655, 0.8345, 0.7433]], "relaxed_in": "r²SCAN", "starting_structure": "a calculated one from the Open Quantum Materials Database"}, "values": {"anisotropy_constant_MJ_per_m3": -2.83, "anisotropy_energy_meV_per_magnetic_atom": -1.5, "easy_plane_at_right_angles_to": "c", "direction_is_clear_of_the_k_point_error": true, "orbital_moments_μB": {"spins along c": {"W1": -0.003, "W2": 0.012, "Cr2": -0.023, "Cr3": -0.007}, "spins along a": {"W1": -0.001, "W2": 0.012, "Cr2": -0.028, "Cr3": -0.001}}}, "ground_state": {"method": "r²SCAN", "program": "dft", "energy_above_hull_meV_per_atom": 255, "magnetic_order": "antiferromagnetic"}, "notes_on_the_results": {"notes": ["Spin–orbit coupling is added to the collinear state by second variation. In r²SCAN the spin moments within atomic spheres are Cr2 ±2.00, Cr3 ±0.05 μB.", "The spins lie in the plane at right angles to c. Along c they cost 1.49 meV per magnetic atom more, so K = −2.83 MJ/m³, to within about 0.42 from the k-points and how they are summed.", "In meV per magnetic atom, the energy along a less that along c is made of −1.90 from spin–orbit coupling in second variation with smearing, +0.45 from removing the smearing and −0.04 from the dipolar fields between the atoms (without a sample's shape). Half the change in each element's spin–orbit energy is W −0.93, Cr −0.79. That splits what two elements cause together equally between them, and would add up to the first part if second order were exact.", "Orbital moments are means over a site's atoms, projected on orthogonalised (Löwdin) atomic orbitals, in second variation, and positive where parallel to the atom's spin.", "The dipolar part is summed over the spin density of the run without spin–orbit coupling. It leaves out each atom's field on itself, taking an atom to be all the points that lie nearest to it.", "In its projected form, r²SCAN sees the spin density only along the direction that is being tested, so a tilt of the spins away from that direction has no exchange field.", "The finest k-mesh has 6,912 points. The directions' energies are summed on it by tetrahedra, which have no smearing but converge more slowly with the k-mesh. The density, the spin and orbital moments and the elements' shares have a Gaussian smearing of 0.1 eV. The PAW data and the cutoff, of 528 eV, are the defaults of the DFT code."]}, "run_times": {"this_property": ["r²SCAN single point (13 atoms, 256 k-points, spin-polarised): 48 s on 4 vCPUs (Intel Xeon).", "NumPy and SciPy, dipolar sum over the spin density: 8 s on 4 vCPUs (Intel Xeon).", "r²SCAN single point with force-theorem magnetic anisotropy, continued from the converged state, 2 runs (13 atoms, 256 k-points, spin-polarised): 8.5 min (2,048-point k-mesh for the non-self-consistent bands) and 21 min (6,912-point k-mesh for the non-self-consistent bands) on 4 vCPUs (Intel Xeon).", "Together these used 2.0 vCPU-hours."]}}